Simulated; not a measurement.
{"formula": "Pb2(HF2)(PF6)F2", "space_group": "P-1", "property": "Seebeck coefficient against doping and temperature", "of": {"carriers": "electrons"}, "method": {"name": "Boltzmann equation at a constant relaxation time, on r²SCAN's bands with spin–orbit coupling and without rVV10", "program": "The DFT code and BoltzTraP2 26.3.1", "known_error": "In our only tests with gaps over 1 eV in r²SCAN, on three oxides and TiCoSb, whose gaps reach 2.2 eV, it fell short of all 14 measured coefficients, typically by a third. Our checks add no k-points between the lines that a note describes, so a value can occasionally be off by several times what they show, above all where many bands cross near an edge, as in a supercell."}, "notes": ["Each mass is that of one parabolic band with as many electrons and the same conductivity or Seebeck coefficient.", "The values without an axis are for grains of all orientations side by side. In so low a symmetry the axes are the conductivity's principal ones, which are found anew at each doping and temperature.", "While one sign of carrier conducts, the coefficient depends on how the relaxation time changes with energy, and not on its length. The second set of values has scattering in proportion to the density of states, which in doped crystals missed measurements by more, nearly always falling short, and sometimes had the wrong sign.", "Doping only moves the Fermi level in the static crystal's bands, which is crude at 10²¹ per cm³. Phonon drag and polarons are left out, and whether the crystal can be so doped or so heated isn't calculated.", "The remaining notes are on the crystal's structure and ground state.", "Without spin–orbit coupling, the gap in r²SCAN+rVV10 of a halide of Tl or Pb is typically about 10% too narrow.", "With spin–orbit coupling a gap in r²SCAN+rVV10 is usually too narrow, so it needn't be nearer the real one than the gap without."], "caution": "Some of these results are doubtful; see the notes after them.", "structure": {"cell": {"a": 4.527, "b": 4.704, "c": 8.717, "alpha": 86.41, "beta": 76.56, "gamma": 81.91}, "sites": [["Pb", "2i", 0.3289, 0.5304, 0.3093], ["P", "1a", 0, 0, 0], ["H", "1f", 0.5, 0, 0.5], ["F", "2i", 0.073, 0.1007, 0.1599], ["F", "2i", 0.1565, 0.2634, 0.9011], ["F", "2i", 0.2126, 0.5209, 0.5842], ["F", "2i", 0.3253, 0.797, 0.963], ["F", "2i", 0.392, 0.0253, 0.3936]], "relaxed_in": "r²SCAN+rVV10", "starting_structure": "a calculated one from the Materials Project"}, "values": {"net_doping_per_cm3": [1e+18, 1e+19, 1e+20, 1e+21], "seebeck_coefficient_microvolt_per_K": {"300 K": [-731, -533, -335, -141], "600 K": [-785, -586, -388, -189], "900 K": [-811, -612, -414, -214]}, "seebeck_coefficient_with_scattering_by_density_of_states_microvolt_per_K": {"300 K": [-716, -518, -323, -149], "600 K": [-790, -592, -394, -197], "900 K": [-821, -622, -424, -225]}, "seebeck_coefficient_by_axis_microvolt_per_K": {"best conducting": {"300 K": [-725, -527, -329, -134], "600 K": [-780, -581, -383, -184], "900 K": [-807, -609, -410, -211]}, "second": {"300 K": [-748, -550, -352, -156], "600 K": [-794, -596, -397, -196], "900 K": [-818, -620, -421, -221]}, "third": {"300 K": [-710, -512, -316, -136], "600 K": [-784, -585, -387, -192], "900 K": [-808, -610, -411, -211]}}, "conductivity_over_relaxation_time_1e18_per_ohm_m_s": {"300 K": [0.0061, 0.061, 0.6, 5.4], "600 K": [0.005, 0.05, 0.5, 4.7], "900 K": [0.0045, 0.045, 0.44, 4.2]}, "conductivity_over_relaxation_time_by_axis_1e18_per_ohm_m_s": {"best conducting": {"300 K": [0.012, 0.12, 1.2, 10], "600 K": [0.0095, 0.095, 0.94, 8.8], "900 K": [0.0083, 0.083, 0.82, 7.8]}, "second": {"300 K": [0.0052, 0.052, 0.52, 5.0], "600 K": [0.0048, 0.048, 0.48, 4.7], "900 K": [0.0044, 0.044, 0.44, 4.3]}, "third": {"300 K": [0.001, 0.01, 0.098, 0.79], "600 K": [0.00078, 0.0078, 0.077, 0.73], "900 K": [0.00069, 0.0069, 0.068, 0.65]}}, "fermi_level_above_the_conduction_band_bottom_eV": {"300 K": [-0.16, -0.1, -0.04, 0.03], "600 K": [-0.37, -0.25, -0.13, 0.0], "900 K": [-0.59, -0.42, -0.24, -0.04]}, "conductivity_mass_in_electron_masses": {"300 K": [4.6, 4.6, 4.7, 5.2], "600 K": [5.6, 5.6, 5.6, 6.0], "900 K": [6.3, 6.3, 6.4, 6.6]}, "seebeck_mass_in_electron_masses": {"300 K": [6.3, 6.3, 6.2, 5.6], "600 K": [4.8, 4.8, 4.7, 4.3], "900 K": [3.9, 3.9, 3.9, 3.6]}, "highest_power_factor_over_relaxation_time_1e10_W_per_m_K2_s": {"300 K": 11, "600 K": 17, "900 K": 19}, "doping_at_that_power_factor_per_cm3": {"300 K": 6e+20, "600 K": 1e+21, "900 K": 1e+21}, "seebeck_coefficient_at_that_power_factor_microvolt_per_K": {"300 K": -179, "600 K": -189, "900 K": -214}, "gap_of_these_bands_eV": 5.42}, "ground_state": {"method": "r²SCAN+rVV10", "program": "dft", "energy_above_hull_meV_per_atom": 0, "magnetic_order": "none"}, "notes_on_the_results": {"notes": ["The bands have a gap of 5.42 eV, against a gap of 6.11 eV without spin–orbit coupling.", "Within 0.3 eV of their bottom, the conduction bands have minima at a point near k = (0.36, −0.37, 0.15) (2 valleys) and at the zone-boundary point k = (0.5, 0.5, 0.5) (one valley, 0.28 eV higher). Here k is in the reciprocal axes of the conventional cell. Valleys with a barrier of under 15 meV between them count as one. Where two bands cross, the interpolation can make the crossing look like a valley.", "The sums count the calculated bands' states within 1.2 eV of the band edges, with BoltzTraP2's limit on the Fermi function's argument (fd._FD_XMAX) set to 60. For the second set, our script finds the mean squared velocity at each energy in bins of 0.005 meV, on up to eight randomly shifted k-meshes.", "BoltzTraP2 interpolated the bands from 976 k-points that symmetry leaves distinct, and misses further points near the edges by about 1 meV. The crystal's lattice planes lie up to 8.5 Å apart, so each k-point near a band edge was put on a line of 12 across the zone, at right angles to those planes. As a check, the sums were repeated with lines of half as many, and with a Fourier series that is smoother from one line to the next, each time with other random shifts. That changes the given tables of Seebeck coefficients and conductivities by 1% or less, with a coefficient's size taken as at least 86 μV/K and at most 500.", "The highest power factor is sought among the dopings of 10¹⁷ to 10²¹ per cm³ that give the coefficient the carriers' own sign, and leave the Fermi level within 0.5 eV of the gap. At 600 and 900 K it is still rising at one of those limits."]}, "run_times": {"this_property": ["r²SCAN single point (14 atoms, 60 k-points): 8 s on 4 vCPUs (AMD EPYC).", "r²SCAN single point (14 atoms, 240 k-points): 10 s on 16 vCPUs (AMD EPYC).", "r²SCAN single point with band energies (14 atoms, 60 k-points, bands at 209 k-points): 11 s on 16 vCPUs (AMD EPYC).", "r²SCAN single point with band energies, 2 runs (14 atoms, 60 k-points): 12 s (bands at 15 k-points) and 13 s (bands at 39 k-points) on 4 vCPUs (AMD EPYC).", "r²SCAN+SOC single point with band energies, 2 runs (14 atoms, 60 k-points): 26 s (bands at 122 k-points) and 34 s (bands at 176 k-points) on 16 vCPUs (AMD EPYC).", "r²SCAN+SOC single point with band energies, 3 runs (14 atoms, 60 k-points): from 42 s (bands at 242 k-points) to 86 s (bands at 241 k-points) on 16 vCPUs (Intel Xeon), summing to 3.1 min.", "BoltzTraP2, band interpolation and Boltzmann transport, 3 runs (14 atoms, 4 bands): from 16 s to 22 s (both of those: 976 irreducible k-points) on 4 vCPUs (AMD EPYC), summing to 56 s.", "BoltzTraP2, band interpolation and search for valleys (14 atoms, 4 bands, 258 irreducible k-points): 2 s on 4 vCPUs (AMD EPYC).", "Together these used 78 vCPU-minutes."]}}